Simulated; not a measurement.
{"formula": "La2Pd3Ga4Si", "space_group": "P-4m2", "property": "relaxed structure and formation energy", "method": {"name": "r²SCAN", "program": "dft", "known_error": "On alloys and other crystals with few anions or none in our tests, it missed measured formation enthalpies by 0.05 eV per atom and volumes by 1.5% on average. Its competing phases and elements may have used any of our builds. Put on one zero, their energies agreed within 0.13 meV per atom in nine of ten, but about one magnetic run in fifty ended in another state."}, "notes": ["A learned potential took the relaxation's first steps, and DFT finished it. No distortion of lower symmetry was looked for, except any that an order of spins or orbitals brings, so the crystal may be unstable against one.", "The hull is built from a list of measured and predicted phases of these elements, in the same method. Most of those were relaxed by a learned potential and then loosely by DFT, which in a few left the potential's cell as it was.", "In our tests the cohesive energies of 22 transition metals missed by 0.4 eV per atom on average, and a compound carries its elements' errors in proportion.", "The states at the Fermi level are averaged over about 0.1 eV.", "A label such as Pd1 counts that element's sites, in the structure's order.", "Our list of phases has no other structure of this formula, so none was compared."], "values": {"formation_energy_eV_per_atom": -0.79, "energy_above_hull_meV_per_atom": 80, "cohesive_energy_eV_per_atom": 4.41, "band_gap_eV": 0.0, "states_at_fermi_level_per_eV_per_atom": 0.56, "unenhanced_sommerfeld_coefficient_mJ_per_K2_per_mol_of_atoms": 1.33, "density_g_per_cm3": 7.69, "volume_Å3_per_atom": 19.51, "magnetic_order": "none", "dimensions_of_bonding": 3, "is_polar": false, "nearest_neighbours_Å": {"Pd–Ga": 2.48, "Ga–Si": 2.57, "La–Ga": 3.3}, "neighbours": {"La": "8 Ga (4 at 3.30 and 4 at 3.38 Å), 6 Pd (4 at 3.32 and 2 at 3.39 Å) and 2 Si at 3.39 Å", "Pd1": "4 Ga at 2.57 Å, 4 Si at 3.07 Å and 4 La at 3.39 Å [distorted cuboctahedron]", "Pd2": "5 Ga (1 at 2.48 and 4 at 2.54 Å) and 4 La at 3.32 Å", "Ga1 and Ga2": "4 Pd at 2.54 Å, 4 Ga at 3.07 Å and 4 La at 3.38 Å", "Ga3": "3 Pd (1 at 2.48 and 2 at 2.57 Å), 2 Si at 2.57 Å and 4 La at 3.30 Å", "Si": "4 Ga at 2.57 Å, 4 Pd at 3.07 Å and 4 La at 3.39 Å [distorted cuboctahedron]"}, "lowest_mixture_of_other_formulas": [{"formula": "LaPdGa3", "space_group": "Cmcm", "share_of_atoms": 0.5, "formation_energy_eV_per_atom": -0.816, "structure_is_by_analogy": true}, {"formula": "LaPd2GaSi", "space_group": "P4/nmm", "share_of_atoms": 0.5, "formation_energy_eV_per_atom": -0.926, "structure_is_from": "OQMD"}], "energy_above_that_mixture_meV_per_atom": 80}, "structure": {"cell": {"a": 4.336, "c": 10.378}, "sites": [["La", "2g", 0, 0.5, 0.2506], ["Pd", "1a", 0, 0, 0], ["Pd", "2g", 0, 0.5, 0.6273], ["Ga", "1c", 0.5, 0.5, 0.5], ["Ga", "1d", 0, 0, 0.5], ["Ga", "2g", 0, 0.5, 0.8662], ["Si", "1b", 0.5, 0.5, 0]], "relaxed_in": "r²SCAN", "before_relaxation": {"source": "a calculated one from the Alexandria database", "space_group": "P-4m2", "cell": {"a": 4.387, "c": 10.323}, "sites": [["La", "2g", 0, 0.5, 0.2482], ["Pd", "1a", 0, 0, 0], ["Pd", "2g", 0, 0.5, 0.6269], ["Ga", "1c", 0.5, 0.5, 0.5], ["Ga", "1d", 0, 0, 0.5], ["Ga", "2g", 0, 0.5, 0.8668], ["Si", "1b", 0.5, 0.5, 0]]}}, "notes_on_the_results": {"notes": ["The formation energy is relative to double hcp La, fcc Pd (ferromagnetic in r²SCAN, unlike the real metal; the moments lower that metal by about 10 meV per Pd atom), α-Ga and diamond Si.", "No lower state came from starting with parallel or opposed spins."]}, "run_times": {"relaxation_and_ground_state": ["The learned potential PET-MAD, first guess at the structure, which DFT may not use (10 atoms): 9 s on 4 vCPUs (AMD EPYC).", "r²SCAN single point, 8 runs (10 atoms): from 11 s (192 k-points, light settings) to 31 s (192 k-points, spin-polarised, light settings) on 4 vCPUs, summing to 2.6 min.", "r²SCAN single point, 4 runs (20 atoms, spin-polarised, light settings): from 13 s (98 k-points) to 25 s (96 k-points) on 16 vCPUs (AMD EPYC), summing to 77 s.", "r²SCAN relaxation (10 atoms, 196 k-points, 5 steps): 33 s on 4 vCPUs (Intel Xeon).", "r²SCAN single point with band energies (10 atoms, 256 k-points, bands at 115 k-points): 11 s on 16 vCPUs (AMD EPYC).", "Together these used 37 vCPU-minutes."]}}